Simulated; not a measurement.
{"formula": "CuHgSeBr", "space_group": "Pmma", "property": "point defect", "of": {"defect": "Br on Se's site"}, "method": {"name": "HSE06 supercell at one k-point, with the atoms held where r²SCAN+rVV10 left them after a search in PBEsol, and corrected for its size", "program": "VASP 6.6.1, with our DFT code for the band gap and the permittivities, and pydefect 0.10.1 for the correction"}, "notes": ["Charges from +1 to −1 were calculated, in a supercell of 48 atoms whose images lie 9.6 Å apart. There, at one mean-value k-point, away from Γ, VASP relaxed twelve defect structures with PBEsol, and then, with r²SCAN+rVV10, the best at each charge that the defect held. A relaxation stops, often at its first step in the second functional, once it is predicted to gain under 4 meV more in the first or 8 meV in the second, and that gain is counted. One that runs out of steps may have up to 50 meV left. The size correction (after Kumagai and Oba) uses a static permittivity of 9.1 to 13.5 by axis.", "Only the nearest neighbours are listed, so longer bonds may be left out.", "The remaining notes are on the crystal's structure and ground state.", "r²SCAN binds monovalent Cu in halides too weakly against divalent Cu and the metal, by 0.3 to 0.5 eV for each Cu atom in our tests against measurement. So it makes the real CuCl, CuBr and CuI unstable, and halides with less Cu too stable.", "r²SCAN+rVV10 puts Cu's and Ag's filled d levels too high, so such a compound's gap is typically 0.6 to 1.1 eV too narrow, and can close."], "caution": "Some of these results are doubtful; see the notes after them.", "structure": {"cell": {"a": 9.883, "b": 4.264, "c": 9.631}, "sites": [["Cu", "4i", 0.1109, 0, 0.279], ["Hg", "2b", 0, 0.5, 0], ["Hg", "2f", 0.25, 0.5, 0.7152], ["Se", "4j", -0.004, 0.5, 0.7399], ["Br", "2e", 0.25, 0, 0.0486], ["Br", "2e", 0.25, 0, 0.4878]], "relaxed_in": "r²SCAN+rVV10", "starting_structure": "a measured one from the Crystallography Open Database"}, "values": {"host_band_gap_eV": 1.82, "stable_charges": null, "transition_levels": [{"charges": "+1/-1", "above_valence_band_eV": null, "below_conduction_band_eV": null}]}, "ground_state": {"method": "r²SCAN+rVV10", "program": "our DFT code", "energy_above_hull_meV_per_atom": 23, "magnetic_order": "none"}, "notes_on_the_results": {"notes": ["VASP then ran HSE06 on two of the defect's structures and on the perfect cell, with the atoms held. Those are the states that were stable in r²SCAN or might become so, and the hybrid hasn't tested any other charge. The valence-band top is the perfect cell's highest level, moved by r²SCAN's step from its k-point to the true top, and the gap of 1.8 eV is HSE06's by our DFT code. These values leave out spin–orbit coupling, which hardly changes the ground state's gap.", "As the Fermi level rises through the gap, the defect's charge seems to go from +1 to −1. (+1/−1) isn't settled: at a charge of 0, the search for a trapped hole found only one that has at most a quarter of its orbital on any one atom, and whose depth this method can't give. Whatever that state's energy, the charges +1 and −1 cross 0.91 eV above the valence-band top and 0.91 eV below the conduction-band bottom, so the acceptor level is at least that deep. The charge of +1 may not be stable at all, since the state at a charge of 0 may lie lower.", "Counting from the valence-band top, the study from r²SCAN+rVV10's energies, in the same gap, has (+1/−1) unsettled at 0.88 eV.", "At a charge of +1, it has 2 Cu at 2.62 Å and 2 Hg at 2.67 to 2.74 Å, where Se had 2 Cu at 2.39 Å and 2 Hg at 2.51 Å. At a charge of −1, it has 2 Cu at 2.42 Å, where Se had 2 Cu at 2.39 Å and 2 Hg at 2.51 Å (of which 2 Hg are now 3.04 to 3.61 Å away), and lies 1.3 Å off the site, and one Hg atom has moved 0.7 Å off its site."], "on_the_method": {"known_error": "This sort of defect wasn't checked systematically, but donors' levels deeper than 0.1 eV were 0.3 eV from measured ones on average, and anion vacancies' 0.5 eV."}}, "run_times": {"this_property": ["Our DFT code, r²SCAN single point, 2 runs (16 atoms): 16 s (24 k-points) and 31 s (108 k-points) on 4 vCPUs (AMD EPYC).", "Our DFT code, r²SCAN single point with band energies (16 atoms, 72 k-points, bands at 81 k-points): 34 s on 16 vCPUs (AMD EPYC).", "Our DFT code, r²SCAN single point with band energies (16 atoms, 72 k-points, bands at 4 k-points): 26 s on 4 vCPUs (AMD EPYC).", "Our DFT code, HSE06 single point with band energies (16 atoms, 63 k-points, bands at 2 k-points): 2.1 min on 32 vCPUs (AMD EPYC).", "Our DFT code, r²SCAN single point with band energies (16 atoms, 63 k-points, bands at 4 k-points): 15 s on 4 vCPUs (AMD EPYC).", "Our DFT code, r²SCAN DFPT Γ-point phonons, permittivity and Born charges with their ground state (16 atoms, 72 k-points, further k-points of its own for the field's response): 3.1 min on 16 vCPUs (AMD EPYC).", "pydefect, finite-size charge corrections, 16 runs: 2 to 3 s each on 4 vCPUs, summing to 37 s.", "Its runs, timed or not, include those on the perfect crystal, and the semilocal search for the defect's structures."]}}